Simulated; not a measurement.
{"step": "TaCl* + H* → Ta* + HCl*", "face": "ε-TaN(10-11)", "about": "Part of a network of reactions for the thermal atomic layer deposition of TaN on itself. The slab was cut from the crystal at rev-vdW-DF2's lattice (a = 5.210, c = 2.913 Å), and is 9.2 Å thick, with its lowest 58% of atoms held and N outermost. In rev-vdW-DF2 it had the lowest surface energy of 12 endings with the film's own formula, of 4 low-index faces that aren't polar, each in its smallest cell. In rev-vdW-DF2's tests of this slab with Cl, CO and an adatom, a finer k-mesh than the energies' moved an energy of adsorption by up to 0.02 eV (0.7%), a wider cell (where the site was the same) by 0.006 eV (0.3%), and more held layers by 0.03 eV (1.1%), where the percentages are of those energies' mean size. Vibrations are taken on a rigid slab, so by the reduced mass the stretch of a bond to one of its N, other than H's, can be a quarter or more too low. The film is taken to be this form of the crystal, though it may grow in another, or be amorphous.", "method": "Plane-wave PAW DFT in our DFT code. rev-vdW-DF2 made the structures and vibrations, from starts that learned potentials proposed, and r²SCAN+rVV10, optB88-vdW and RPBE are single points on those structures. optB88-vdW is close kin to rev-vdW-DF2, so their agreement shows little, and RPBE has no dispersion, so it binds large fragments too weakly. A star marks what is adsorbed. Each fragment is alone in its cell on a clean face, where a film that grows is crowded and rough. Energies are electronic, with no zero-point energy unless they say so. The slab is Ta48N48, with its lowest 56 atoms held, in a cell of 1.12 nm² by 27.5 Å, with a dipole correction. Its k-mesh is 2×2 shifted for structures and 3×3 shifted for energies, which are extrapolated from a Gaussian smearing of 0.2 eV. Each energy had a search for lower electronic states. rev-vdW-DF2's also tested for a magnet, and the other methods have spin only where it found one. Wavenumbers are with the slab held still, so by the reduced mass the stretch of a bond to one of its atoms is too low, by up to about half where that atom is much the lighter. Reactants and products are each at their lowest found, and apart, from runs that aren't among those timed here. Atoms count as bonded within 1.22 times the sum of their covalent radii plus 0.1 Å, and hollows of different stacking aren't told apart.", "search": "The learned potential PET-MAD began 36 scans and 80 guesses with the bonds half made, and refined the lowest. Another learned potential climbed from 32 copies of the lowest tops. DFT tried 2 of the lowest paths, and a lower one may exist. Moves between sites and conformers are taken to be faster than the step. One calculator jumped between all these structures, which is the likely cause of any warning on its trajectory's energy.", "known_errors": ["Against 15 barriers of small molecules on Ru, Rh, Ir and NiAl, derived from measurements (three are those of functionals that match molecular beams, one of them RPBE), the mean absolute error was 0.41 eV (46% of the mean size) in rev-vdW-DF2, 0.50 (55%) in r²SCAN+rVV10, 0.35 (39%) in optB88-vdW and 0.16 (18%) in RPBE. On average rev-vdW-DF2 put the 7 from the gas 0.56 eV (77%) too low, the 5 splittings on the surface 0.29 eV (31%) too low and the 3 recombinations 0.28 eV (22%) too high. In rev-vdW-DF2, 29 differences between them of over 0.2 eV (0.87 on average) were 58% off, and 86% had the right sign. So rev-vdW-DF2 missed our pass mark (0.2 eV and 25%, with differences under 50% off and 85% right in sign). RPBE met it. Trends between faces are barely tested. No measured case had a halogen, a precursor or a large ligand, or was on Mo or a silicide.", "In all 26 whole reactions that were checked against tabulated enthalpies (of metal halides, carbonyls and RuO₄), all four methods put the way from the gaseous precursor to the film too far uphill, by a mean 1.6 to 1.9 eV a molecule (47% to 57% of the mean size). Their spread doesn't show this error, and how it's shared among the steps is unknown.", "A random 162 steps were searched again on PET-MAD alone, about three times as hard and from another seed. In rev-vdW-DF2 its top was over 0.1 eV lower (about 14% of a typical barrier) in 24, and that much higher in 11. Only 10 of the lower ones were converged saddles that lead to the products, and those were at most 0.5 eV lower.", "As a test of the program alone, VASP made r²SCAN+rVV10 single points on the same structures for 1099 steps of smaller fragments without spin. Its barriers differed from our DFT code's by a mean 0.004 eV (0.6% of their mean size), and by at most 0.03."], "outcome": "On the lowest proposed path DFT couldn't converge this step's saddle, so the barrier is only an estimate, which may be too high or too low. The top is no stationary point: DFT relaxed it with its reacting coordinates held where PET-MAD's path was highest, and with springs on any other bond within the adsorbate that was about to part. ", "in_rev-vdW-DF2": {"apart": {"TaCl*": "Ta to 2 N and 4 Ta", "H*": "H to 2 Ta", "Ta*": "Ta to 2 N and 4 Ta"}, "at_the_top": {"bonds_to_the_slab_Å": {"Ta1–N(s)": [2.0, 2.0], "Ta1–Ta(s)": [2.78, 2.8, 3.09, 3.24]}, "own_bonds_Å": {"Cl2–H3": 1.32}, "bader_charge_e": 0.75, "bader_charges_e": {"Ta1": 0.88, "Cl2": -0.36, "H3": 0.23}, "work_function_eV": {"clean": 4.28, "with_it": 4.2}, "d_band_centre_of_the_bonded_atoms_when_clean_eV": 0.95, "largest_move_of_a_slab_atom_Å": 0.22, "wavenumbers_cm-1": "69i 26i 42 53 77 132 185 240 2408", "structure_Å": "Ta1 0.00 0.00 0.91; Cl2 3.22 -2.03 2.90; H3 3.01 -1.99 1.60; Ta(s) -1.71 0.14 -1.28; Ta(s) 0.23 2.72 -0.84; Ta(s) 0.30 -2.52 -0.85; N(s) 0.35 0.67 -0.95; Ta(s) 2.43 0.03 -0.49; N(s) -1.20 -1.43 0.19"}}, "notes": ["HCl* has no energy, as it relaxed to Cl* + H*."], "doubts": ["Some of these results are doubtful; see the notes after them."], "notes_on_the_results": {"doubts": ["No minimum was found for HCl on this face, so the barrier leaves out the products. With HCl as a gas they lie 3.94 eV above the reactants in rev-vdW-DF2, and 0.32 eV above this top, so freeing it takes at least that much more."]}, "run_times": ["a search for a fragment's poses with the learned potential PET-MAD (98 atoms): 150 s on 16 vCPUs (AMD EPYC).", "a search for a step's saddles with the learned potential PET-MAD (99 atoms): 4,258 s on 16 vCPUs (Intel Xeon).", "rev-vdW-DF2 search for a saddle and its ends in our DFT code, with the learned potential PET-MAD choosing the steps, 2 runs (99 atoms): 1,494 to 3,551 s each on 16 vCPUs (AMD EPYC).", "rev-vdW-DF2 relaxation of a slab in our DFT code (96 atoms): 72 s on 16 vCPUs (AMD EPYC).", "rev-vdW-DF2 single point on a slab in our DFT code, with a search for lower electronic states, 3 runs (96 to 99 atoms): 88 to 732 s each on 16 vCPUs (AMD EPYC, Intel Xeon).", "r²SCAN+rVV10 single point on a slab in our DFT code, with a search for lower electronic states, 2 runs (96 to 99 atoms): 280 to 428 s each on 16 vCPUs (AMD EPYC).", "optB88-vdW single point on a slab in our DFT code, with a search for lower electronic states, 2 runs (96 to 99 atoms): 127 to 146 s each on 16 vCPUs (Intel Xeon).", "RPBE single point on a slab in our DFT code, with a search for lower electronic states, 2 runs (96 to 99 atoms): 79 to 103 s each on 16 vCPUs (AMD EPYC, Intel Xeon).", "searches for saddles and their ends with a learned potential, and not DFT (99 atoms): 34 s on one shared H100.", "rev-vdW-DF2 force constants of an adsorbate by finite differences in our DFT code (99 atoms): 537 s on 16 vCPUs (AMD EPYC)."]}